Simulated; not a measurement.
{"material": "amorphous SiO₂/largely crystalline HfO₂ with an oxide layer of 75% Ba and 25% Y", "family": "dipole layers between amorphous silica and largely crystalline hafnia", "design": {"dopant": "Ba", "codopant": "Y", "share": 25}, "added_cations_1e14_per_cm2": {"Ba": 5.44, "Y": 1.81}, "method": "Learned potentials made this structure. NEP89 quenched the two films, and PET-MAD relaxed them, and then, with every mass set to 25 u, melted the middle of the stack at 5000 K, held it at 3200 K for 4.5 ps, cooled it to 1400 K in 9 ps and then to 100 K, and relaxed it. r²SCAN at 500 eV (PAW, Γ point, dipole correction) then relaxed it for up to 12 steps, towards 0.12 eV/Å. Atoms tagged 0 stayed where the potentials put them, and those tagged 2 moved as one body. The undoped stacks' and crystalline oxides' values were calculated beforehand in the DFT code, with the same PAW files. A threshold shift is the vacuum step of a blank, which is the same stack with a layer of HfO₂, less this stack's.", "check_against_measurements": "This method missed its check: for six elements, differences between mean shifts were 0.32 V off, where 0.25 was allowed and predicting no change gives 0.44. That supports a large change's direction, and not its size. The other quantities are unchecked. No measured shift was compared for Ba. Measured with Y alone, in other stacks: −0.14 V for 0.1 nm of its oxide, and −0.22 V for 0.7 nm (Zheng et al., IEEE Transactions on Electron Devices, 2022).", "limits": "There is no silicon channel, gate metal or fixed charge, and the layer was put at the interface by hand. The potentials have no explicit long-range electrostatics. PET-MAD's energies favour large dipoles more than r²SCAN's do, so it probably exaggerates differences between layers. The slab's free faces can set its gap. The melt's height is fixed by an assumed volume for each oxide, which the added thickness mostly repeats.", "note": "This is one small glass. Its step scatters from glass to glass by 0.6 to 1.2 V, depending on the layer, so only the mean of many is a prediction. A state's shares are as the DFT code divides it among the atoms, and another division would give other shares.", "zero_of_the_shifts": "The blank only adds HfO₂ to HfO₂, which should shift nothing, yet its vacuum step lies 0.26 ± 0.05 V from that of the stack with no layer, for an unknown cause. So the zero of these shifts is unsure by about that much, and those from the blank were mostly more negative than the measured ones.", "threshold_shift_of_all_cells_V": {"mean": -1.22, "standard_error": 0.086, "cells": 128, "mean_from_the_stack_with_no_layer": -0.955}, "r2SCAN": {"vacuum_step_hafnia_less_silica_eV": -0.555, "slab_gap_eV": 3.805, "highest_filled_state_shares": {"O": 0.95, "Si": 0.0, "Hf": 0.05, "Y": 0.0, "Ba": 0.0}, "lowest_empty_state_shares": {"O": 0.51, "Si": 0.02, "Hf": 0.09, "Y": 0.01, "Ba": 0.38}, "threshold_shift_V": -0.97, "largest_force_left_eV_per_angstrom": 0.245, "dopants": {"Ba": {"effective_coordination_number": 4.92, "oxygen_bond_angstrom": 2.694, "share_of_its_oxygens_on_Si": 0.75, "share_of_its_oxygens_on_Hf": 0.36}, "Y": {"effective_coordination_number": 5.78, "oxygen_bond_angstrom": 2.278, "share_of_its_oxygens_on_Si": 0.46, "share_of_its_oxygens_on_Hf": 0.54}}, "Si_O_Si_bridges": 41, "oxygens_on_one_Si": 14, "O_O_bonds": 0}, "structure_from_the_learned_potentials": {"cell_angstrom": [10.5, 10.5, 30.0], "elements": "O Si Si O O O Si O O O O Si O Si Si O Si Si O O O Si Si O O O O O O O O O Si O O O Si Si O O O Si O O O O Si O Si O Si O O O O Si O O Si Si O O Si Si O O Si O Si O O O Hf O O Hf O O Hf O O O Hf Hf Hf O O Hf O O Hf O O Hf O O O Hf O O O O O O Hf Hf O O O O O O O O O O O Hf Hf O O O O O O Hf Hf O O Hf O O Hf Hf Hf O O O O Hf O Hf Hf Hf O Y Ba O Ba O O O O O Ba Ba Y Ba O Ba O", "tags": "11011110011110101111101110110111100101000000001100000110011111001001000012212211222112212211122211111112211121121222122111212212221122222111122111111111111111111", "positions_angstrom": [[1.285, 2.382, 9.804], [1.474, 7.854, 9.462], [0.545, 3.571, 9.022], [2.534, 0.688, 11.287], [0.007, 4.559, 10.22], [8.341, 3.224, 12.209], [5.73, 1.514, 12.063], [4.433, 6.752, 5.435], [5.133, 9.379, 5.931], [7.221, 9.021, 20.441], [4.874, 5.566, 9.702], [10.043, 6.098, 10.519], [9.606, 1.061, 13.12], [8.955, 9.348, 7.072], [7.161, 8.202, 15.666], [5.259, 4.156, 5.491], [0.501, 1.712, 13.799], [10.092, 7.509, 15.52], [1.219, 0.299, 14.11], [5.625, 1.431, 10.433], [6.84, 5.428, 12.572], [8.358, 6.497, 8.326], [3.632, 10.106, 11.842], [5.78, 3.072, 12.484], [1.163, 2.544, 12.558], [4.256, 7.725, 7.873], [8.489, 6.359, 9.995], [0.147, 6.973, 9.293], [6.817, 6.023, 8.249], [4.627, 0.583, 12.766], [0.687, 8.001, 14.422], [9.533, 6.008, 15.342], [5.704, 0.003, 9.667], [9.848, 2.943, 8.048], [9.446, 10.3, 8.286], [7.177, 0.848, 12.445], [4.066, 5.213, 5.869], [2.114, 2.274, 11.224], [5.896, 3.523, 7.902], [5.955, 1.586, 5.976], [10.474, 4.151, 5.759], [6.244, 3.152, 6.356], [1.408, 8.662, 8.109], [2.59, 8.597, 5.868], [10.284, 9.016, 6.146], [8.441, 7.936, 7.646], [6.961, 4.046, 11.831], [8.912, 1.292, 10.479], [6.064, 0.06, 6.59], [7.864, 3.404, 6.169], [1.165, 8.214, 6.576], [2.559, 4.74, 5.422], [1.379, 4.453, 7.925], [7.205, 9.845, 9.776], [3.209, 3.412, 11.286], [1.242, 4.994, 6.373], [0.971, 6.608, 6.405], [2.595, 6.621, 9.565], [8.561, 1.622, 12.03], [8.837, 10.28, 9.842], [4.666, 9.578, 10.59], [6.896, 4.067, 10.211], [9.262, 3.897, 6.834], [3.867, 6.323, 8.662], [1.765, 8.71, 10.724], [5.434, 0.229, 8.089], [4.122, 8.143, 6.274], [9.43, 9.301, 10.969], [6.134, 4.733, 8.963], [9.126, 5.378, 7.475], [7.634, 10.082, 6.433], [3.843, 5.244, 7.468], [3.765, 2.337, 19.117], [5.572, 7.703, 22.762], [5.57, 10.426, 22.568], [0.368, 2.349, 19.465], [9.071, 7.702, 22.76], [7.323, 5.216, 24.523], [0.34, 7.671, 19.06], [9.412, 3.633, 18.697], [9.074, 10.426, 22.568], [0.321, 2.775, 24.573], [9.071, 3.923, 24.15], [9.118, 4.992, 20.418], [5.597, 0.322, 17.237], [3.82, 5.217, 24.523], [9.069, 2.452, 22.76], [3.801, 7.635, 19.321], [3.82, 8.025, 24.575], [7.321, 2.775, 24.578], [9.031, 10.17, 20.402], [0.311, 1.04, 20.993], [5.521, 6.477, 19.029], [9.073, 9.172, 24.152], [0.322, 8.024, 24.574], [0.322, 10.467, 24.525], [0.317, 9.069, 20.57], [2.082, 4.976, 20.432], [1.988, 3.562, 18.784], [9.304, 1.037, 18.908], [7.412, 6.386, 20.841], [1.947, 1.081, 18.985], [3.845, 9.016, 20.778], [0.32, 5.217, 24.523], [2.072, 3.922, 24.149], [7.431, 7.5, 19.044], [3.765, 6.33, 20.915], [7.385, 1.014, 20.91], [7.321, 10.465, 24.525], [3.766, 1.09, 20.848], [7.36, 3.938, 20.554], [9.073, 5.176, 22.565], [3.769, 3.802, 20.626], [2.072, 10.425, 22.568], [5.572, 5.177, 22.567], [5.572, 2.452, 22.762], [9.058, 8.847, 18.756], [5.572, 3.923, 24.15], [7.321, 6.588, 23.049], [8.794, 8.582, 15.385], [9.136, 6.313, 18.868], [2.138, 6.311, 18.858], [2.072, 2.451, 22.76], [7.094, 1.603, 16.963], [3.821, 2.776, 24.576], [3.821, 1.336, 23.051], [5.551, 4.922, 20.362], [7.322, 8.024, 24.577], [2.07, 5.176, 22.567], [2.072, 9.172, 24.151], [0.355, 6.371, 20.816], [5.567, 1.106, 19.114], [0.32, 6.587, 23.049], [5.572, 9.173, 24.152], [0.32, 1.336, 23.05], [2.071, 7.703, 22.758], [3.821, 10.466, 24.526], [0.156, 2.551, 15.119], [5.4, 3.628, 18.744], [2.069, 10.184, 20.432], [6.363, 9.603, 15.808], [7.32, 1.337, 23.051], [3.821, 6.588, 23.049], [5.563, 10.178, 20.506], [10.483, 6.665, 11.931], [7.402, 2.417, 19.038], [7.248, 5.027, 15.21], [7.151, 7.282, 16.993], [2.897, 5.611, 12.04], [2.168, 8.834, 18.811], [6.631, 7.367, 14.411], [3.922, 1.237, 17.044], [0.357, 3.818, 20.835], [0.382, 7.652, 16.945], [2.688, 9.49, 15.54], [9.24, 0.496, 16.333], [0.645, 9.038, 12.485], [0.67, 4.641, 16.733], [5.251, 9.113, 18.544], [7.206, 7.884, 11.976], [3.077, 9.0, 12.863]]}, "structure_after_r2SCAN": {"cell_angstrom": [10.5, 10.5, 30.0], "elements": "O Si Si O O O Si O O O O Si O Si Si O Si Si O O O Si Si O O O O O O O O O Si O O O Si Si O O O Si O O O O Si O Si O Si O O O O Si O O Si Si O O Si Si O O Si O Si O O O Hf O O Hf O O Hf O O O Hf Hf Hf O O Hf O O Hf O O Hf O O O Hf O O O O O O Hf Hf O O O O O O O O O O O Hf Hf O O O O O O Hf Hf O O Hf O O Hf Hf Hf O O O O Hf O Hf Hf Hf O Y Ba O Ba O O O O O Ba Ba Y Ba O Ba O", "tags": "11011110011110101111101110110111100101000000001100000110011111001001000012212211222112212211122211111112211121121222122111212212221122222111122111111111111111111", "positions_angstrom": [[1.331, 2.392, 9.769], [1.478, 7.854, 9.464], [0.545, 3.571, 9.022], [2.763, 0.785, 11.163], [0.011, 4.556, 10.218], [8.507, 3.302, 12.143], [5.91, 1.597, 12.045], [4.433, 6.752, 5.435], [5.133, 9.379, 5.931], [7.968, 9.244, 20.087], [4.897, 5.584, 9.679], [10.017, 6.091, 10.502], [9.856, 1.183, 13.009], [8.955, 9.348, 7.072], [7.903, 8.348, 15.337], [5.259, 4.156, 5.491], [0.774, 1.767, 13.691], [10.747, 7.47, 15.197], [1.388, 0.3, 14.049], [5.763, 1.494, 10.419], [7.084, 5.492, 12.539], [8.358, 6.497, 8.326], [3.812, 10.216, 11.802], [5.942, 3.148, 12.47], [1.466, 2.624, 12.499], [4.256, 7.725, 7.873], [8.486, 6.372, 9.978], [0.154, 6.966, 9.299], [6.817, 6.023, 8.249], [4.796, 0.682, 12.752], [1.404, 7.68, 14.075], [10.134, 5.991, 15.209], [5.801, 0.071, 9.648], [9.848, 2.943, 8.048], [9.446, 10.3, 8.286], [7.36, 0.938, 12.427], [4.066, 5.213, 5.869], [2.32, 2.362, 11.086], [5.896, 3.523, 7.902], [5.955, 1.586, 5.976], [10.474, 4.151, 5.759], [6.244, 3.152, 6.356], [1.408, 8.662, 8.109], [2.59, 8.597, 5.868], [10.284, 9.016, 6.146], [8.441, 7.936, 7.646], [7.106, 4.114, 11.796], [9.037, 1.343, 10.428], [6.064, 0.06, 6.59], [7.864, 3.404, 6.169], [1.165, 8.214, 6.576], [2.559, 4.74, 5.422], [1.379, 4.453, 7.925], [7.288, 9.914, 9.741], [3.333, 3.56, 11.058], [1.242, 4.994, 6.373], [0.971, 6.608, 6.405], [2.598, 6.633, 9.568], [8.736, 1.706, 11.979], [8.909, 10.317, 9.845], [4.813, 9.629, 10.578], [6.965, 4.096, 10.181], [9.262, 3.897, 6.834], [3.867, 6.323, 8.662], [1.761, 8.733, 10.717], [5.434, 0.229, 8.089], [4.122, 8.143, 6.274], [9.475, 9.339, 10.981], [6.134, 4.733, 8.963], [9.126, 5.378, 7.475], [7.634, 10.082, 6.433], [3.843, 5.244, 7.468], [4.529, 2.584, 18.805], [6.348, 7.914, 22.404], [6.347, 10.638, 22.21], [1.134, 2.559, 19.143], [9.847, 7.914, 22.402], [8.099, 5.428, 24.165], [1.107, 7.874, 18.716], [10.174, 3.858, 18.386], [9.85, 10.637, 22.211], [1.097, 2.987, 24.215], [9.848, 4.135, 23.792], [9.884, 5.198, 20.08], [6.331, 0.566, 16.861], [4.597, 5.428, 24.165], [9.846, 2.663, 22.402], [4.571, 7.865, 18.952], [4.597, 8.236, 24.217], [8.097, 2.986, 24.22], [9.789, 10.389, 20.073], [1.092, 1.236, 20.638], [6.295, 6.714, 18.671], [9.849, 9.384, 23.794], [1.098, 8.236, 24.217], [1.098, 10.679, 24.168], [1.094, 9.278, 20.202], [2.848, 5.203, 20.081], [2.757, 3.788, 18.463], [10.059, 1.264, 18.598], [8.177, 6.598, 20.492], [2.723, 1.306, 18.638], [4.603, 9.231, 20.41], [1.096, 5.429, 24.165], [2.848, 4.134, 23.792], [8.208, 7.718, 18.722], [4.535, 6.546, 20.539], [8.132, 1.227, 20.541], [8.097, 10.677, 24.167], [4.541, 1.304, 20.494], [8.117, 4.162, 20.198], [9.849, 5.388, 22.208], [4.545, 4.013, 20.292], [2.848, 10.637, 22.21], [6.348, 5.388, 22.209], [6.348, 2.663, 22.405], [9.817, 9.091, 18.418], [6.348, 4.135, 23.792], [8.097, 6.799, 22.692], [9.519, 8.558, 14.786], [9.918, 6.54, 18.55], [2.895, 6.543, 18.489], [2.848, 2.663, 22.402], [7.809, 1.874, 16.624], [4.598, 2.987, 24.218], [4.597, 1.548, 22.693], [6.319, 5.156, 20.01], [8.098, 8.236, 24.219], [2.847, 5.388, 22.209], [2.848, 9.384, 23.793], [1.142, 6.58, 20.459], [6.296, 1.336, 18.727], [1.097, 6.798, 22.691], [6.348, 9.385, 23.794], [1.096, 1.548, 22.692], [2.847, 7.915, 22.401], [4.598, 10.678, 24.168], [0.539, 2.629, 15.014], [6.151, 3.878, 18.384], [2.837, 10.396, 20.074], [7.366, 9.852, 15.551], [8.097, 1.549, 22.694], [4.597, 6.799, 22.691], [6.319, 10.411, 20.141], [10.438, 6.616, 11.925], [8.159, 2.634, 18.688], [7.774, 5.106, 15.063], [8.019, 7.494, 16.69], [2.443, 5.608, 12.136], [2.927, 9.068, 18.406], [7.065, 7.523, 14.278], [4.643, 1.406, 16.592], [1.13, 4.024, 20.505], [1.012, 7.914, 16.577], [3.164, 9.625, 15.404], [9.85, 0.411, 16.166], [0.736, 9.082, 12.506], [1.329, 4.683, 16.445], [5.983, 9.346, 18.163], [7.178, 7.938, 11.808], [3.269, 9.107, 12.787]]}, "run_times": ["melt and quench of 2 cells with the learned potential PET-MAD, 64 runs (161 atoms): 1,936 to 6,638 s each on 4 vCPUs (AMD EPYC, Intel Xeon).", "r²SCAN relaxation, 128 runs (161 atoms): 107 to 960 s each on 16 vCPUs (AMD EPYC, Intel Xeon).", "HSE06 single point, 4 runs (161 atoms): 423 to 945 s each on 16 vCPUs (AMD EPYC, Intel Xeon)."]}